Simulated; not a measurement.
{"formula": "LiInNb3Cl9", "space_group": "P-1", "property": "band gap", "method": {"name": "HSE06, without phonons or spin–orbit coupling, but for the values that name the coupling", "program": "dft", "known_error": "We have no test on such crystals, and in our tests on other compounds of early transition metals HSE06 was usually wider than the measured gap, mostly an edge of absorption, by 0.4 to 1.0 eV."}, "notes": ["HSE06's band edges were sought on its k-mesh, at points where the ground state's bands lie at or near their edges, and where its own levels pointed to a narrower gap. So a place that symmetry doesn't fix is usually taken from those bands, and is only rough.", "Coordinates of k are in the reciprocal axes of the conventional cell."], "values": {"band_gap_eV": 1.39, "gap_type": "indirect", "valence_top_at": "Γ", "conduction_bottom_at": "near k = (−0.19, 0.34, 0.33)", "least_direct_gap_eV": 1.44, "least_direct_gap_at": "Γ", "band_gap_with_spin_orbit_eV": 1.38}, "structure": {"cell": {"a": 9.288, "b": 9.338, "c": 9.357, "alpha": 119.19, "beta": 104.94, "gamma": 96.86}, "sites": [["Li", "2i", 0.1154, 0.0471, 0.1886], ["In", "2i", 0.1518, 0.7305, 0.5069], ["Nb", "2i", 0.3577, 0.2986, 0.9801], ["Nb", "2i", 0.3592, 0.4273, 0.752], ["Nb", "2i", 0.3673, 0.6554, 0.1079], ["Cl", "2i", 0.1688, 0.0363, 0.9458], ["Cl", "2i", 0.1662, 0.1733, 0.6809], ["Cl", "2i", 0.1679, 0.3343, 0.4369], ["Cl", "2i", 0.1763, 0.4443, 0.1016], ["Cl", "2i", 0.177, 0.5977, 0.8326], ["Cl", "2i", 0.1982, 0.8463, 0.2484], ["Cl", "2i", 0.488, 0.0792, 0.8495], ["Cl", "2i", 0.4908, 0.2341, 0.5814], ["Cl", "2i", 0.4987, 0.3484, 0.2692]], "relaxed_in": "r²SCAN", "starting_structure": "a calculated one from the Materials Project"}, "ground_state": {"method": "r²SCAN", "program": "dft", "energy_above_hull_meV_per_atom": 0, "band_gap_eV": 1.02, "magnetic_order": "none"}, "notes_on_the_results": {"notes": ["The gap with spin–orbit coupling is HSE06's, less the 0.01 eV that the coupling takes from the gap in r²SCAN on this structure."]}, "run_times": {"this_property": ["HSE06 single point with band energies (28 atoms, 18 k-points, bands at 7 k-points): 44 s on 32 vCPUs (AMD EPYC).", "r²SCAN+SOC single point with band energies (28 atoms, 3×3×3 k-mesh, with a search for the band edges over many further k-points): 41 s on 16 vCPUs (AMD EPYC).", "Together these used 34 vCPU-minutes.", "Of these, the runs added for a study of the band edges with spin–orbit coupling (methods run: r²SCAN+SOC) used 11 vCPU-minutes.", "A calculation may also rest on runs that weren't added for it."]}}